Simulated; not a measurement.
{"formula": "Sr2MgPt4Sn3", "space_group": "P-4m2", "property": "relaxed structure and formation energy", "method": {"name": "r²SCAN", "program": "our DFT code", "known_error": "On alloys and other crystals with few anions or none in our tests, it missed measured formation enthalpies by 0.05 eV per atom and volumes by 1.5% on average. Its competing phases and elements may have used any of our builds. Put on one zero, their energies agreed within 0.13 meV per atom in nine of ten, but about one magnetic run in fifty ended in another state."}, "notes": ["A learned potential took the relaxation's first steps, and DFT finished it. No distortion of lower symmetry was looked for, except any that an order of spins or orbitals brings, so the crystal may be unstable against one.", "The values with spin–orbit coupling rest on a further run, with no atom moved. All the others leave it out. In our tests on six compounds, our DFT code and VASP differed by 0.01 eV per atom on average in the coupling's effect on the formation energy.", "The hull is built from a list of measured and predicted phases of these elements, in the same method. Most of those were relaxed by a learned potential and then loosely by DFT, which in a few left the potential's cell as it was.", "In our tests the cohesive energies of 22 transition metals missed by 0.4 eV per atom on average, and a compound carries its elements' errors in proportion.", "The states at the Fermi level are averaged over about 0.1 eV.", "A label such as Pt1 counts that element's sites, in the structure's order.", "The formation energy is relative to fcc Sr (ferromagnetic in r²SCAN, unlike the real metal; the moments lower that metal by about 8 meV per Sr atom), hcp Mg, fcc Pt and grey Sn.", "Our list of phases has no other structure of this formula, so none was compared.", "r²SCAN puts grey tin, the reference for Sn, about 0.1 eV per atom too far below white tin, the metal (against the real difference in Mehl et al., arXiv:2010.07168). So a metal's formation energy can be about 0.1 eV too high for each Sn atom, as our fit to measured intermetallics also finds, with a wide scatter. That changes its energy above the hull only where elemental Sn is a competing phase."], "values": {"formation_energy_eV_per_atom": -0.867, "energy_above_hull_meV_per_atom": 26, "cohesive_energy_eV_per_atom": 4.65, "band_gap_eV": 0.0, "states_at_fermi_level_per_eV_per_atom": 0.51, "unenhanced_sommerfeld_coefficient_mJ_per_K2_per_mol_of_atoms": 1.19, "density_g_per_cm3": 9.71, "volume_Å3_per_atom": 22.84, "magnetic_order": "none", "formation_energy_with_spin_orbit_eV_per_atom": -0.835, "band_gap_with_spin_orbit_eV": 0.0, "states_at_fermi_level_with_spin_orbit_per_eV_per_atom": 0.5, "dimensions_of_bonding": 3, "is_polar": false, "nearest_neighbours_Å": {"Pt–Sn": 2.64, "Mg–Pt": 2.69, "Sr–Sn": 3.49}, "neighbours": {"Sr": "6 Sn (4 at 3.49 and 2 at 3.61 Å), 8 Pt (4 at 3.50 and 4 at 3.52 Å) and 2 Mg at 3.61 Å [1 more Sn at 4.00 Å]", "Mg": "4 Pt at 2.69 Å, 4 Sn at 3.25 Å and 4 Sr at 3.61 Å [distorted cuboctahedron]", "Pt1 and Pt2": "4 Sn at 2.67 Å, 4 Pt at 3.25 Å and 4 Sr at 3.50 Å", "Pt3": "3 Sn (1 at 2.64 and 2 at 2.69 Å), 2 Mg at 2.69 Å and 4 Sr at 3.52 Å", "Sn1": "4 Pt at 2.69 Å, 4 Mg at 3.25 Å and 4 Sr at 3.61 Å [distorted cuboctahedron]", "Sn2": "5 Pt (1 at 2.64 and 4 at 2.67 Å) and 4 Sr at 3.49 Å [1 more Sr at 4.00 Å]"}, "lowest_mixture_of_other_formulas": [{"formula": "SrPt2Sn2", "space_group": "P2_1/m", "share_of_atoms": 0.5, "formation_energy_eV_per_atom": -0.862, "structure_is_from": "OQMD"}, {"formula": "SrPtSn", "space_group": "Pnma", "share_of_atoms": 0.3, "formation_energy_eV_per_atom": -0.934, "structure_is_from": "the Materials Project"}, {"formula": "MgPt", "space_group": "P4/mmm", "share_of_atoms": 0.2, "formation_energy_eV_per_atom": -0.912, "structure_is_by_analogy": true}], "energy_above_that_mixture_meV_per_atom": 26}, "structure": {"cell": {"a": 4.592, "c": 10.83}, "sites": [["Sr", "2g", 0, 0.5, 0.2566], ["Mg", "1a", 0, 0, 0], ["Pt", "1c", 0.5, 0.5, 0.5], ["Pt", "1d", 0, 0, 0.5], ["Pt", "2g", 0, 0.5, 0.8699], ["Sn", "1b", 0.5, 0.5, 0], ["Sn", "2g", 0, 0.5, 0.6262]], "relaxed_in": "r²SCAN", "before_relaxation": {"source": "a calculated one from the Alexandria database", "space_group": "P-4m2", "cell": {"a": 4.643, "c": 10.857}, "sites": [["Sr", "2g", 0, 0.5, 0.2572], ["Mg", "1a", 0, 0, 0], ["Pt", "1c", 0.5, 0.5, 0.5], ["Pt", "1d", 0, 0, 0.5], ["Pt", "2g", 0, 0.5, 0.8704], ["Sn", "1b", 0.5, 0.5, 0], ["Sn", "2g", 0, 0.5, 0.6256]]}}, "notes_on_the_results": {"notes": ["No lower state came from starting with parallel or opposed spins."]}, "run_times": {"relaxation_and_ground_state": ["The learned potential PET-MAD, first guess at the structure, which DFT may not use (10 atoms): 14 s on 4 vCPUs (AMD EPYC).", "Our DFT code, r²SCAN single point, 7 runs (10 atoms): from 12 s (144 k-points, light settings) to 26 s (384 k-points) on 4 vCPUs (AMD EPYC), summing to 2.4 min.", "Our DFT code, r²SCAN single point, 3 runs (20 atoms, 72 k-points, spin-polarised, light settings): 17 to 24 s each on 16 vCPUs (AMD EPYC), summing to 64 s.", "Our DFT code, r²SCAN relaxation (10 atoms, 192 k-points, 5 steps): 13 s on 16 vCPUs (AMD EPYC).", "Our DFT code, r²SCAN single point with band energies (10 atoms, 196 k-points, bands at 121 k-points): 22 s on 16 vCPUs (Intel Xeon).", "Our DFT code, r²SCAN single point with density of states (10 atoms, 147 k-points, 1,176-point k-mesh for the density of states): 15 s on 16 vCPUs (AMD EPYC).", "Our DFT code, r²SCAN+SOC single point with density of states (10 atoms, 147 k-points, 1,176-point k-mesh for the density of states): 47 s on 16 vCPUs (AMD EPYC).", "Together these used 53 vCPU-minutes."]}}